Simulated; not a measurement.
{"subject": "A step of wet etching: the Si–N bond of Si(NH₂)₂(OH)–NH₂, attacked in water by F⁻, with 3 further water molecules", "context": "The cluster is a free molecule that stands for one site of silicon nitride, with no lattice to hold it. The etchant is met in ammonium fluoride and buffered HF. Clusters and etchants are crossed systematically, so this needn't be a workable etch, and one step's rate isn't a film's etch rate.", "cluster_smiles": "N[Si:1](N)(O)[NH2:2]", "etchant_smiles": "[F-:3]", "numbered_atoms": "1 is the centre, 2 leaves it, and 3 or an atom like it attacks. Protons on N, O, S and halogens are free to move, so the names are of the starting forms.", "total_charge": -1, "method": {"search": "A learned potential (OrbMol-v2), with a correction for the solvent that we fitted to DFT, searched at random for the complexes, intermediates and saddles, with protons passing directly or by way of the other molecules. It kept only paths on which the named etchant breaks the named bond, though a water may bind the centre too, and which leave the cluster's other bonds whole. So an attack by another of the molecules, on another bond or on a capping group may be faster. Most of that search ran on a quicker network that we taught to copy the potential, which then refined the lowest. All structures are closed shells, so no path by way of radicals, or of the solid's own electrons and holes, was searched.", "structures_and_vibrations": "B3LYP-D4 in PySCF, in a C-PCM continuum of water with SMD's radii (but at least 2 Å for metals), then converged the lowest candidates, followed each saddle downhill to both its ends by relaxations in short steps, and gave the vibrations, by differences of its forces. Its basis is def2-SVP on H to F, and def2-TZVP on heavier atoms without the main groups' f functions, with diffuse functions on N, chalcogens and halogens. Every structure, vibration and energy here is from DFT or beyond. ", "energies": "Final energies are single points by PySCF, in the def2-TZVPD basis with density fitting, in SMD's continuum of water at 25 °C, with SMD18's radii for Br and I and at least 2 Å for each metal. Elements past Kr have def2's scalar-relativistic core potentials, and there is no other relativity, no spin–orbit coupling and no counterpoise correction. The second continuum is C-PCM, with 1.2 times the van der Waals radii (1.32 Å for H, and at least 2.4 Å for metals) and no surface tensions. The values in a vacuum are on the same structures. There most ions with two or more negative charges don't bind their last electrons, which only the basis holds in. CCSD(T) is a composite estimate of its basis limit in a vacuum, with ωB97M-V's solvation energy added: Hartree–Fock in quadruple zeta, MP2's correlation extrapolated from triple and quadruple zeta (both by PySCF), and Psi4's DLPNO-CCSD(T) less its local MP2 in triple zeta, with its normal cut-offs, but for a tight one on pairs and looser ones on triples. The bases are jun-cc-pV(n+d)Z for H, B to F and Al to Cl, cc-pwCVnZ for the d block, and aug-cc-pwCVnZ less its highest diffuse shell for the heavier p block, with core potentials from Cu on. The d block's outer cores and the heavier p block's d shells are correlated, and other cores are frozen. On 14 small reactions of ours, the local approximation was 0.014 eV (0.6% of their mean size) from canonical CCSD(T) on average, and at most 0.04 eV (3%), and bound every complex a little too weakly.", "charges_and_bond_orders": "Charges, Wiberg's bond orders (both in intrinsic atomic orbitals) and frontier levels are ωB97M-V's in SMD. Atoms are numbered by their lines in that point's own structure, and angles are in degrees.", "free_energies": "A free energy adds to each method's energy the zero-point and thermal terms of a rigid rotor and harmonic oscillator, with Grimme's free-rotor entropy for soft modes, at 1 mol/L. Each state is the lowest arrangement that was found for it, with no symmetry number or entropy of conformers, so values are for one bond. Changes of conformer and of hydrogen bonds, the moves of protons away from an intermediate's centre or within the reactants' and products' complexes, and a metal's uptake of water are all taken to be fast.", "barriers_and_rates": "The barrier is the largest rise in free energy along the path, from the separate reactants, their complex, or any intermediate that is reached before that rise's top. B3LYP-D4, with estimated thermal terms, judges which minima off the path are so reached. But where such a minimum seemed deep enough to raise the barrier, and its way in lay within about 30 kJ/mol of that top, ωB97M-V at 25 °C settles it for all methods. Every method's barrier is along the path that is lowest by ωB97M-V, which needn't be its own lowest. Rates are Eyring's, with no tunnelling or recrossing. The continuum is that of pure water at 25 °C at every temperature, which is a rough stand-in for a hot or concentrated bath, and its own entropy is counted in the energy. Bringing molecules together costs a gas's entropy here, so a barrier from the separate reactants probably grows too fast with temperature, by roughly 15 kJ/mol in 100 K, and these rates give no reliable activation energy."}, "known_errors": "These calculations missed their check against measurements, in every method. On 31 measured rates of molecules in water, ωB97M-V's barriers are 13 kJ/mol (17%) off on average, which is over a hundredfold in rate. It orders 49 of 53 clearly different pairs of molecules' rates rightly, but its differences are about as far off as the measured ones are large. Against 19 etch rates of Si, Ge and their compounds, each taken as one site's barrier, it's 27 kJ/mol (30%) off, and orders only 16 of 21 clear pairs rightly, so it doesn't predict selectivities. Its 22 activation energies are 30 kJ/mol (51%) too low on average. No molecule tested an oxidation, fluoride's attack on Si, or any bond of Si or Ge but Si–O, and nothing tested HfO₂, ZrO₂, a low-k film or any III–V compound but AlN. For Si–N bonds, ωB97M-V's barriers are 38 kJ/mol (40%) too low on average against six etch rates of silicon nitride, and they wrongly make it faster than silica in dilute HF. In our own tests, three new searches in place of the one, with an earlier and less thorough way of following them up, moved 102 barriers by 4 kJ/mol (6%) on average, 13 of them by over 10, and by at most 26. Converging and vibrating the structures again in a triple-zeta basis on every atom moved 21 smaller cases' barriers by 1.2 kJ/mol (1.4%) on average, and by at most 4. The forces leave out the grid's response. Adding it, on a finer grid, moved 34 structures' free energies by 0.3 kJ/mol on average (0.4% of a typical barrier), and by at most 3.", "separate_reactants": {"about": "The zero of every level is the cluster alone at 1 mol/L, and the etchant together with its waters at 1 mol/L, each in the continuum.", "cluster": {"centre": "Si2", "centre's_charge": 1.79, "centre's_neighbours": [{"atoms": "Si2–N4", "group": "NH₂, which leaves", "length_ang": 1.707, "bond_order": 0.83, "charge": -1.06, "hydrogen_bonds_accepted": 0}, {"atoms": "Si2–N1", "group": "NH₂", "length_ang": 1.719, "bond_order": 0.8, "charge": -1.07, "hydrogen_bonds_accepted": 0, "angle_from_the_leaving_atom": 105}, {"atoms": "Si2–N3", "group": "NH₂", "length_ang": 1.716, "bond_order": 0.8, "charge": -1.06, "hydrogen_bonds_accepted": 0, "angle_from_the_leaving_atom": 106}, {"atoms": "Si2–O5", "group": "OH", "length_ang": 1.669, "bond_order": 0.7, "charge": -0.93, "hydrogen_bonds_accepted": 0, "angle_from_the_leaving_atom": 119}], "highest_filled_eV": -9.306, "lowest_empty_eV": 0.772}, "etchant_with_its_waters": {"molecules": "F⁻ + 3 H₂O", "highest_filled_eV": -11.043, "imaginary_modes_counted_as_real_per_cm": ["44i"]}}, "mechanism": "associative: the centre takes a new group, and the bond breaks afterwards", "lowest_path_found": [{"point": "the reactants' complex", "molecules": "SiH₇N₃O + F⁻ + 3 H₂O", "free_energy_at_25_C_kJ_per_mol": {"ωB97M-V": 17.4, "PBE0-D3(BJ)": 12.2, "r²SCAN-D4": 8.9, "LC-ωPBE-D3(BJ)": 20.0, "CCSD(T)": 18.0, "ωB97M-V in C-PCM": 20.8}, "energy_without_thermal_terms_by_ωB97M-V_kJ_per_mol": -50.9, "centre": "Si2", "centre's_charge": 1.8, "centre's_neighbours": [{"atoms": "Si2–N5", "group": "NH₂, which leaves", "length_ang": 1.715, "bond_order": 0.82, "charge": -1.06, "hydrogen_bonds_accepted": 0}, {"atoms": "Si2–N1", "group": "NH₂", "length_ang": 1.726, "bond_order": 0.77, "charge": -1.04, "hydrogen_bonds_accepted": 1, "angle_from_the_leaving_atom": 108}, {"atoms": "Si2–N3", "group": "NH₂", "length_ang": 1.738, "bond_order": 0.74, "charge": -1.03, "hydrogen_bonds_accepted": 1, "angle_from_the_leaving_atom": 121}, {"atoms": "Si2–O4", "group": "OH", "length_ang": 1.644, "bond_order": 0.76, "charge": -0.95, "hydrogen_bonds_accepted": 0, "angle_from_the_leaving_atom": 103}]}, {"point": "saddle 1", "what": "Between the two ends of its descents, Si2–F6 forms.", "unstable_mode_per_cm": "170i", "that_mode_mostly_changes": ["Si2–F6"], "free_energy_at_25_C_kJ_per_mol": {"ωB97M-V": 59.7, "PBE0-D3(BJ)": 60.8, "r²SCAN-D4": 53.8, "LC-ωPBE-D3(BJ)": 65.0, "CCSD(T)": 65.6, "ωB97M-V in C-PCM": 64.8}, "energy_without_thermal_terms_by_ωB97M-V_kJ_per_mol": -15.2, "centre": "Si2", "centre's_charge": 1.78, "centre's_neighbours": [{"atoms": "Si2–N5", "group": "NH₂, which leaves", "length_ang": 1.75, "bond_order": 0.72, "charge": -1.01, "hydrogen_bonds_accepted": 1}, {"atoms": "Si2–N1", "group": "NH₂", "length_ang": 1.77, "bond_order": 0.7, "charge": -1.02, "hydrogen_bonds_accepted": 1, "angle_from_the_leaving_atom": 99}, {"atoms": "Si2–N3", "group": "NH₂", "length_ang": 1.72, "bond_order": 0.8, "charge": -1.05, "hydrogen_bonds_accepted": 0, "angle_from_the_leaving_atom": 120}, {"atoms": "Si2–O4", "group": "OH", "length_ang": 1.677, "bond_order": 0.71, "charge": -0.93, "hydrogen_bonds_accepted": 0, "angle_from_the_leaving_atom": 116}, {"atoms": "Si2–F6", "group": "F", "length_ang": 2.284, "bond_order": 0.18, "charge": -0.73, "hydrogen_bonds_accepted": 1, "angle_from_the_leaving_atom": 80}], "other_imaginary_modes_counted_as_real_per_cm": ["24i"]}, {"point": "intermediate 1", "what": "an adduct", "molecules": "SiH₇N₃OF⁻ + 3 H₂O", "free_energy_at_25_C_kJ_per_mol": {"ωB97M-V": 42.5, "PBE0-D3(BJ)": 42.4, "r²SCAN-D4": 34.4, "LC-ωPBE-D3(BJ)": 50.0, "CCSD(T)": 42.8, "ωB97M-V in C-PCM": 42.5}, "energy_without_thermal_terms_by_ωB97M-V_kJ_per_mol": -39.8, "centre": "Si2", "centre's_charge": 1.78, "centre's_neighbours": [{"atoms": "Si2–N5", "group": "NH₂, which leaves", "length_ang": 1.78, "bond_order": 0.69, "charge": -1.0, "hydrogen_bonds_accepted": 1}, {"atoms": "Si2–N1", "group": "NH₂", "length_ang": 1.775, "bond_order": 0.7, "charge": -1.01, "hydrogen_bonds_accepted": 1, "angle_from_the_leaving_atom": 116}, {"atoms": "Si2–N3", "group": "NH₂", "length_ang": 1.738, "bond_order": 0.78, "charge": -1.05, "hydrogen_bonds_accepted": 0, "angle_from_the_leaving_atom": 120}, {"atoms": "Si2–O4", "group": "OH", "length_ang": 1.767, "bond_order": 0.56, "charge": -0.98, "hydrogen_bonds_accepted": 0, "angle_from_the_leaving_atom": 93}, {"atoms": "Si2–F6", "group": "F", "length_ang": 1.819, "bond_order": 0.39, "charge": -0.66, "hydrogen_bonds_accepted": 1, "angle_from_the_leaving_atom": 87}]}, {"point": "saddle 2", "what": "Between the two ends of its descents, H15 moves from O7 to N5.", "unstable_mode_per_cm": "942i", "that_mode_mostly_changes": ["N5–H15", "O7–H15"], "free_energy_at_25_C_kJ_per_mol": {"ωB97M-V": 49.8, "PBE0-D3(BJ)": 44.3, "r²SCAN-D4": 33.8, "LC-ωPBE-D3(BJ)": 53.3, "CCSD(T)": 49.9, "ωB97M-V in C-PCM": 45.7}, "energy_without_thermal_terms_by_ωB97M-V_kJ_per_mol": -21.5, "centre": "Si2", "centre's_charge": 1.79, "centre's_neighbours": [{"atoms": "Si2–N5", "group": "NH₂, which leaves", "length_ang": 1.882, "bond_order": 0.54, "charge": -0.91, "hydrogen_bonds_accepted": 1}, {"atoms": "Si2–N1", "group": "NH₂", "length_ang": 1.732, "bond_order": 0.79, "charge": -1.05, "hydrogen_bonds_accepted": 0, "angle_from_the_leaving_atom": 94}, {"atoms": "Si2–N3", "group": "NH₂", "length_ang": 1.763, "bond_order": 0.71, "charge": -1.02, "hydrogen_bonds_accepted": 1, "angle_from_the_leaving_atom": 91}, {"atoms": "Si2–O4", "group": "OH", "length_ang": 1.712, "bond_order": 0.64, "charge": -0.9, "hydrogen_bonds_accepted": 1, "angle_from_the_leaving_atom": 88}, {"atoms": "Si2–F6", "group": "F", "length_ang": 1.769, "bond_order": 0.44, "charge": -0.68, "hydrogen_bonds_accepted": 0, "angle_from_the_leaving_atom": 176}], "other_changing_bonds": [{"atoms": "N5–H15", "length_ang": 1.346, "bond_order": 0.4}, {"atoms": "O7–H15", "length_ang": 1.184, "bond_order": 0.47}]}, {"point": "intermediate 2", "what": "an adduct", "molecules": "SiH₈N₃OF + OH⁻ + 2 H₂O", "free_energy_at_25_C_kJ_per_mol": {"ωB97M-V": 35.3, "PBE0-D3(BJ)": 32.9, "r²SCAN-D4": 22.5, "LC-ωPBE-D3(BJ)": 40.0, "CCSD(T)": 37.6, "ωB97M-V in C-PCM": 37.0}, "energy_without_thermal_terms_by_ωB97M-V_kJ_per_mol": -43.7, "note": "It's the same molecule as intermediate 3, but for its conformer and any protons away from the centre, with a like group named as the one that leaves. So no saddle need be crossed between them.", "centre": "Si2", "centre's_charge": 1.8, "centre's_neighbours": [{"atoms": "Si2–N5", "group": "NH₃, which leaves", "length_ang": 2.043, "bond_order": 0.38, "charge": -0.78, "hydrogen_bonds_accepted": 0}, {"atoms": "Si2–N1", "group": "NH₂", "length_ang": 1.73, "bond_order": 0.8, "charge": -1.05, "hydrogen_bonds_accepted": 0, "angle_from_the_leaving_atom": 87}, {"atoms": "Si2–N3", "group": "NH₂", "length_ang": 1.754, "bond_order": 0.73, "charge": -1.02, "hydrogen_bonds_accepted": 1, "angle_from_the_leaving_atom": 87}, {"atoms": "Si2–O4", "group": "OH", "length_ang": 1.664, "bond_order": 0.72, "charge": -0.98, "hydrogen_bonds_accepted": 0, "angle_from_the_leaving_atom": 90}, {"atoms": "Si2–F6", "group": "F", "length_ang": 1.723, "bond_order": 0.48, "charge": -0.67, "hydrogen_bonds_accepted": 0, "angle_from_the_leaving_atom": 176}]}, {"point": "intermediate 3", "what": "an adduct", "molecules": "SiH₈N₃OF + OH⁻ + 2 H₂O", "free_energy_at_25_C_kJ_per_mol": {"ωB97M-V": 34.9, "PBE0-D3(BJ)": 32.3, "r²SCAN-D4": 22.1, "LC-ωPBE-D3(BJ)": 39.5, "CCSD(T)": 37.1, "ωB97M-V in C-PCM": 36.3}, "energy_without_thermal_terms_by_ωB97M-V_kJ_per_mol": -43.5, "note": "It's the same molecule as intermediate 2, but for its conformer and any protons away from the centre, with a like group named as the one that leaves. So no saddle need be crossed between them.", "centre": "Si2", "centre's_charge": 1.8, "centre's_neighbours": [{"atoms": "Si2–N5", "group": "NH₂, which leaves", "length_ang": 1.754, "bond_order": 0.73, "charge": -1.02, "hydrogen_bonds_accepted": 1}, {"atoms": "Si2–N1", "group": "NH₃", "length_ang": 2.045, "bond_order": 0.38, "charge": -0.78, "hydrogen_bonds_accepted": 0, "angle_from_the_leaving_atom": 87}, {"atoms": "Si2–N3", "group": "NH₂", "length_ang": 1.728, "bond_order": 0.8, "charge": -1.05, "hydrogen_bonds_accepted": 0, "angle_from_the_leaving_atom": 124}, {"atoms": "Si2–O4", "group": "OH", "length_ang": 1.664, "bond_order": 0.72, "charge": -0.98, "hydrogen_bonds_accepted": 0, "angle_from_the_leaving_atom": 116}, {"atoms": "Si2–F6", "group": "F", "length_ang": 1.722, "bond_order": 0.48, "charge": -0.67, "hydrogen_bonds_accepted": 0, "angle_from_the_leaving_atom": 91}]}, {"point": "saddle 3", "what": "Between the two ends of its descents, H21 moves from O4 to O8.", "unstable_mode_per_cm": "540i", "that_mode_mostly_changes": ["O8–H21", "O4–H21"], "free_energy_at_25_C_kJ_per_mol": {"ωB97M-V": 32.9, "PBE0-D3(BJ)": 29.3, "r²SCAN-D4": 17.3, "LC-ωPBE-D3(BJ)": 35.6, "CCSD(T)": 35.1, "ωB97M-V in C-PCM": 37.8}, "energy_without_thermal_terms_by_ωB97M-V_kJ_per_mol": -32.1, "note": "By ωB97M-V, with the thermal terms, it lies under a neighbouring minimum, and so is no barrier from that side.", "centre": "Si2", "centre's_charge": 1.8, "centre's_neighbours": [{"atoms": "Si2–N5", "group": "NH₂, which leaves", "length_ang": 1.759, "bond_order": 0.72, "charge": -1.02, "hydrogen_bonds_accepted": 1}, {"atoms": "Si2–N1", "group": "NH₃", "length_ang": 2.082, "bond_order": 0.35, "charge": -0.77, "hydrogen_bonds_accepted": 0, "angle_from_the_leaving_atom": 86}, {"atoms": "Si2–N3", "group": "NH₂", "length_ang": 1.731, "bond_order": 0.79, "charge": -1.05, "hydrogen_bonds_accepted": 0, "angle_from_the_leaving_atom": 123}, {"atoms": "Si2–O4", "group": "OH", "length_ang": 1.646, "bond_order": 0.76, "charge": -0.98, "hydrogen_bonds_accepted": 1, "angle_from_the_leaving_atom": 116}, {"atoms": "Si2–F6", "group": "F", "length_ang": 1.721, "bond_order": 0.48, "charge": -0.67, "hydrogen_bonds_accepted": 0, "angle_from_the_leaving_atom": 92}], "other_changing_bonds": [{"atoms": "O4–H21", "length_ang": 1.143, "bond_order": 0.49}, {"atoms": "O8–H21", "length_ang": 1.292, "bond_order": 0.37}]}, {"point": "intermediate 4", "what": "an adduct", "molecules": "SiH₇N₃OF⁻ + 3 H₂O", "free_energy_at_25_C_kJ_per_mol": {"ωB97M-V": 31.5, "PBE0-D3(BJ)": 30.0, "r²SCAN-D4": 18.9, "LC-ωPBE-D3(BJ)": 36.4, "CCSD(T)": 32.5, "ωB97M-V in C-PCM": 37.2}, "energy_without_thermal_terms_by_ωB97M-V_kJ_per_mol": -43.3, "note": "It's the same molecule as intermediate 5, but for its conformer and any protons away from the centre, with a like group named as the one that leaves. So no saddle need be crossed between them.", "centre": "Si2", "centre's_charge": 1.78, "centre's_neighbours": [{"atoms": "Si2–N5", "group": "NH₂, which leaves", "length_ang": 1.772, "bond_order": 0.69, "charge": -1.02, "hydrogen_bonds_accepted": 1}, {"atoms": "Si2–N1", "group": "NH₃", "length_ang": 2.124, "bond_order": 0.32, "charge": -0.77, "hydrogen_bonds_accepted": 0, "angle_from_the_leaving_atom": 85}, {"atoms": "Si2–N3", "group": "NH₂", "length_ang": 1.743, "bond_order": 0.77, "charge": -1.06, "hydrogen_bonds_accepted": 0, "angle_from_the_leaving_atom": 119}, {"atoms": "Si2–O4", "group": "O", "length_ang": 1.619, "bond_order": 0.87, "charge": -1.09, "hydrogen_bonds_accepted": 2, "angle_from_the_leaving_atom": 117}, {"atoms": "Si2–F6", "group": "F", "length_ang": 1.735, "bond_order": 0.47, "charge": -0.67, "hydrogen_bonds_accepted": 0, "angle_from_the_leaving_atom": 91}]}, {"point": "intermediate 5", "what": "an adduct", "molecules": "SiH₇N₃OF⁻ + 3 H₂O", "free_energy_at_25_C_kJ_per_mol": {"ωB97M-V": 31.9, "PBE0-D3(BJ)": 30.1, "r²SCAN-D4": 20.0, "LC-ωPBE-D3(BJ)": 36.5, "CCSD(T)": 33.5, "ωB97M-V in C-PCM": 37.7}, "energy_without_thermal_terms_by_ωB97M-V_kJ_per_mol": -42.6, "note": "It's the same molecule as intermediate 4, but for its conformer and any protons away from the centre, with a like group named as the one that leaves. So no saddle need be crossed between them.", "centre": "Si2", "centre's_charge": 1.78, "centre's_neighbours": [{"atoms": "Si2–N5", "group": "NH₃, which leaves", "length_ang": 2.145, "bond_order": 0.31, "charge": -0.78, "hydrogen_bonds_accepted": 0}, {"atoms": "Si2–N1", "group": "NH₂", "length_ang": 1.743, "bond_order": 0.77, "charge": -1.06, "hydrogen_bonds_accepted": 0, "angle_from_the_leaving_atom": 86}, {"atoms": "Si2–N3", "group": "NH₂", "length_ang": 1.769, "bond_order": 0.7, "charge": -1.01, "hydrogen_bonds_accepted": 1, "angle_from_the_leaving_atom": 85}, {"atoms": "Si2–O4", "group": "O", "length_ang": 1.619, "bond_order": 0.88, "charge": -1.1, "hydrogen_bonds_accepted": 2, "angle_from_the_leaving_atom": 88}, {"atoms": "Si2–F6", "group": "F", "length_ang": 1.731, "bond_order": 0.47, "charge": -0.67, "hydrogen_bonds_accepted": 0, "angle_from_the_leaving_atom": 173}]}, {"point": "saddle 4", "what": "Between the two ends of its descents, Si2–N5 breaks.", "unstable_mode_per_cm": "163i", "that_mode_mostly_changes": ["Si2–N5"], "free_energy_at_25_C_kJ_per_mol": {"ωB97M-V": 30.5, "PBE0-D3(BJ)": 30.6, "r²SCAN-D4": 20.6, "LC-ωPBE-D3(BJ)": 38.2, "CCSD(T)": 32.3, "ωB97M-V in C-PCM": 34.3}, "energy_without_thermal_terms_by_ωB97M-V_kJ_per_mol": -40.2, "note": "By ωB97M-V, with the thermal terms, it lies under a neighbouring minimum, and so is no barrier from that side.", "centre": "Si2", "centre's_charge": 1.8, "centre's_neighbours": [{"atoms": "Si2–N5", "group": "NH₃, which leaves", "length_ang": 2.408, "bond_order": 0.2, "charge": -0.81, "hydrogen_bonds_accepted": 0}, {"atoms": "Si2–N1", "group": "NH₂", "length_ang": 1.736, "bond_order": 0.77, "charge": -1.06, "hydrogen_bonds_accepted": 0, "angle_from_the_leaving_atom": 83}, {"atoms": "Si2–N3", "group": "NH₂", "length_ang": 1.76, "bond_order": 0.71, "charge": -1.01, "hydrogen_bonds_accepted": 1, "angle_from_the_leaving_atom": 82}, {"atoms": "Si2–O4", "group": "O", "length_ang": 1.605, "bond_order": 0.91, "charge": -1.09, "hydrogen_bonds_accepted": 2, "angle_from_the_leaving_atom": 85}, {"atoms": "Si2–F6", "group": "F", "length_ang": 1.699, "bond_order": 0.51, "charge": -0.65, "hydrogen_bonds_accepted": 0, "angle_from_the_leaving_atom": 173}]}, {"point": "the products' complex", "molecules": "SiH₄N₂OF⁻ + NH₃ + 3 H₂O", "free_energy_at_25_C_kJ_per_mol": {"ωB97M-V": -3.3, "PBE0-D3(BJ)": -6.4, "r²SCAN-D4": -14.6, "LC-ωPBE-D3(BJ)": 4.2, "CCSD(T)": -4.7, "ωB97M-V in C-PCM": -1.7}, "energy_without_thermal_terms_by_ωB97M-V_kJ_per_mol": -68.6, "centre": "Si2", "centre's_charge": 1.83, "centre's_neighbours": [{"atoms": "Si2–N5", "group": "NH₃, which leaves", "length_ang": 4.486, "bond_order": 0, "charge": -0.84, "hydrogen_bonds_accepted": 1}, {"atoms": "Si2–N1", "group": "NH₂", "length_ang": 1.73, "bond_order": 0.75, "charge": -1.04, "hydrogen_bonds_accepted": 1}, {"atoms": "Si2–N3", "group": "NH₂", "length_ang": 1.723, "bond_order": 0.77, "charge": -1.07, "hydrogen_bonds_accepted": 0}, {"atoms": "Si2–O4", "group": "O", "length_ang": 1.586, "bond_order": 0.98, "charge": -1.11, "hydrogen_bonds_accepted": 2}, {"atoms": "Si2–F6", "group": "F", "length_ang": 1.65, "bond_order": 0.57, "charge": -0.61, "hydrogen_bonds_accepted": 0}]}], "barrier": {"at_25_C_kJ_per_mol": {"ωB97M-V": 59.7, "PBE0-D3(BJ)": 60.8, "r²SCAN-D4": 53.8, "LC-ωPBE-D3(BJ)": 65.0, "CCSD(T)": 65.6, "ωB97M-V in C-PCM": 64.8}, "range_over_the_methods_kJ_per_mol": 11.8, "that_range_as_percent_of_ωB97M-V's_barrier": 20, "by_ωB97M-V_it_runs": "from the separate reactants to saddle 1", "its_parts_by_ωB97M-V_kJ_per_mol": {"energy_in_a_vacuum": -69.5, "the_continuum": 54.3, "zero_point_energy": 16.1, "thermal_enthalpy": -5.6, "minus_T_times_entropy": 64.3}, "the_same_rise_by_the_structures'_B3LYP-D4_kJ_per_mol": 70.5}, "rates": [{"celsius": 25, "barrier_by_ωB97M-V_kJ_per_mol": 59.7, "log10_of_the_rate_per_second_with_1_mol_per_L_of_etchant": {"ωB97M-V": 2.3, "PBE0-D3(BJ)": 2.1, "r²SCAN-D4": 3.4, "LC-ωPBE-D3(BJ)": 1.4, "CCSD(T)": 1.3, "ωB97M-V in C-PCM": 1.4}, "log10_of_the_dilute_rate_constant_from_the_separate_reactants_by_ωB97M-V_L_per_mol_s": 2.3}, {"celsius": 80, "barrier_by_ωB97M-V_kJ_per_mol": 71.3, "log10_of_the_rate_per_second_with_1_mol_per_L_of_etchant": {"ωB97M-V": 2.3, "PBE0-D3(BJ)": 2.2, "r²SCAN-D4": 3.2, "LC-ωPBE-D3(BJ)": 1.5, "CCSD(T)": 1.4, "ωB97M-V in C-PCM": 1.6}}], "net_reaction": {"about": "That bond's reaction with the neutral reagent, between separate molecules in the continuum with no explicit water, each at 1 mol/L but for water, which is pure. Against eight measured equilibria, ωB97M-V's net reactions are 28 kJ/mol (109%) too favourable for the four in which HF replaces a borate's OH, and 6 (47%) off on average for the rest. Against the NBS tables (Wagman et al., J. Phys. Chem. Ref. Data 11, Suppl. 2, 1982), ωB97M-V in SMD hydrates a lone HF 14 kJ/mol (43%) too weakly, and a water 4 kJ/mol (16%) too strongly, which by itself makes the side with HF too high.", "smiles": "F + N[Si](N)(N)O >> N + N[Si](N)(O)F", "free_energy_at_25_C_kJ_per_mol": {"ωB97M-V": -93.7, "PBE0-D3(BJ)": -89.7, "r²SCAN-D4": -97.8, "LC-ωPBE-D3(BJ)": -90.5, "CCSD(T)": -92.8, "ωB97M-V in C-PCM": -95.4}, "energy_without_thermal_terms_by_ωB97M-V_kJ_per_mol": -90.4}, "other_saddles_or_held_points": {"about": "These are the structures' own B3LYP-D4 energies, with no thermal terms, above the reactants' complex. None is on the paths above.", "list": [{"between": ["intermediate 5", "intermediate 2"], "is_a_saddle": true, "energy_kJ_per_mol": 32.4, "changing_bonds_ang": ["O–H 1.17", "O–H 1.27"]}, {"between": ["intermediate 3", "intermediate 1"], "is_a_saddle": true, "energy_kJ_per_mol": 43.5, "changing_bonds_ang": ["N–H 1.31", "O–H 1.22"]}, {"between": ["the reactants' complex", "intermediate 5"], "is_a_saddle": true, "energy_kJ_per_mol": 65.8, "changing_bonds_ang": ["Si–F 2.61"]}, {"between": ["the reactants' complex", "intermediate 4"], "is_a_saddle": true, "energy_kJ_per_mol": 66.4, "changing_bonds_ang": ["Si–F 2.48"]}]}, "starts_in_the_search": 9501, "series": ["Si–NH₂, with NH₂ or OH on the centre, in which what changes is the number of OH groups on the centre", "Si(NH₂)₂(OH)–NH₂ with each etchant"], "structures_ang": {"the separate cluster": ["N 0.001 1.604 -0.238", "Si 0.127 -0.075 0.105", "N -1.036 -0.932 1.031", "N 0.137 -0.829 -1.426", "O 1.470 -0.211 1.086", "H -0.708 1.931 -0.892", "H 0.132 2.283 0.509", "H -1.070 -0.804 2.040", "H -1.974 -1.060 0.658", "H 0.073 -1.840 -1.516", "H 0.624 -0.414 -2.216", "H 2.225 0.349 0.857"], "the reactants' complex": ["N 1.248 -0.908 1.482", "Si 1.493 0.245 0.222", "N 0.894 1.732 0.893", "O 0.629 -0.028 -1.150", "N 3.117 0.118 -0.315", "F -1.936 -0.356 -0.900", "O -1.955 1.351 1.165", "O -3.492 -0.495 -2.984", "O -1.189 -2.344 0.736", "H 0.913 -0.581 2.387", "H 1.940 -1.644 1.612", "H 0.878 2.535 0.262", "H 1.300 2.032 1.781", "H -0.362 -0.115 -1.078", "H 3.873 0.246 0.355", "H 3.376 0.510 -1.219", "H -2.058 0.727 0.408", "H -0.983 1.529 1.165", "H -2.907 -0.510 -3.755", "H -2.879 -0.442 -2.200", "H -1.558 -1.674 0.113", "H -0.341 -1.929 1.020"], "saddle 1": ["N -2.044 0.156 -0.873", "Si -0.847 0.782 0.270", "N 0.239 1.520 -0.842", "O -1.748 1.843 1.204", "N -0.403 -0.722 1.046", "F 0.702 1.565 1.754", "O 2.949 0.319 1.642", "O -0.764 -1.833 -2.400", "O 1.512 -1.895 -0.585", "H -2.420 0.855 -1.515", "H -2.845 -0.311 -0.443", "H 1.144 1.838 -0.510", "H 0.303 1.128 -1.778", "H -1.161 2.224 1.878", "H -0.010 -0.634 1.981", "H -1.132 -1.437 1.055", "H 2.068 0.797 1.678", "H 2.763 -0.493 1.147", "H -1.245 -1.125 -1.884", "H 0.059 -1.964 -1.887", "H 0.861 -1.448 0.036", "H 2.020 -1.167 -0.972"], "intermediate 1": ["N -0.905 -0.032 -1.336", "Si -0.145 -1.234 -0.274", "N -0.652 -2.895 -0.210", "O 1.125 -1.629 -1.437", "N 1.023 -0.600 0.909", "F -1.450 -0.847 0.932", "O 2.155 1.862 0.479", "O -0.289 2.587 -0.646", "O -1.775 1.765 1.626", "H -0.720 -0.168 -2.329", "H -1.909 0.085 -1.208", "H -1.559 -3.143 0.174", "H -0.360 -3.544 -0.934", "H 1.689 -0.874 -1.653", "H 1.895 -1.130 0.929", "H 0.672 -0.537 1.865", "H 2.327 2.221 1.362", "H 1.725 0.959 0.644", "H -0.477 1.649 -0.952", "H 0.609 2.509 -0.255", "H -1.289 2.188 0.885", "H -1.688 0.807 1.427"], "saddle 2": ["N 1.090 2.564 0.375", "Si 0.708 0.895 0.642", "N 1.818 -0.423 0.272", "O -0.774 0.488 1.397", "N -0.147 0.694 -1.023", "F 1.439 1.004 2.249", "O -1.203 -1.553 -1.504", "O -3.030 -0.699 0.336", "O 0.343 -2.841 0.351", "H 1.516 3.151 1.085", "H 0.779 3.089 -0.435", "H 2.050 -0.573 -0.709", "H 2.674 -0.455 0.823", "H -0.700 0.483 2.361", "H -0.682 -0.509 -1.302", "H 0.486 0.922 -1.795", "H -0.925 1.351 -1.114", "H -1.245 -1.675 -2.463", "H -2.550 -1.099 -0.429", "H -2.294 -0.232 0.797", "H -0.270 -2.545 -0.365", "H 0.917 -2.036 0.451"], "intermediate 2": ["N 1.285 2.512 0.914", "Si 0.925 0.823 0.827", "N 1.724 -0.306 -0.252", "O -0.365 0.229 1.693", "N -0.321 1.282 -0.725", "F 2.059 0.482 2.078", "O -1.978 -1.444 0.498", "O -1.921 -0.950 -2.016", "O 0.303 -2.787 0.097", "H 0.706 3.236 0.501", "H 1.838 2.872 1.687", "H 1.660 -0.167 -1.259", "H 2.687 -0.538 -0.011", "H -1.034 -0.381 1.238", "H 0.159 1.796 -1.469", "H -1.085 1.883 -0.404", "H -0.771 0.468 -1.174", "H -2.759 -1.799 0.943", "H -1.351 -1.637 -2.391", "H -2.018 -1.200 -1.026", "H -0.599 -2.399 0.285", "H 0.856 -1.975 -0.031"], "intermediate 3": ["N -1.367 -0.540 -0.383", "Si 0.200 0.220 -1.455", "N -0.790 0.036 -2.859", "O 0.105 1.634 -0.584", "N 1.188 -1.055 -0.764", "F 1.518 0.771 -2.416", "O 2.283 0.079 1.643", "O -1.079 -0.740 2.627", "O 0.037 1.486 2.023", "H -1.180 -0.663 0.624", "H -1.679 -1.451 -0.734", "H -1.793 -0.119 -2.839", "H -0.483 0.407 -3.754", "H 2.014 -1.310 -1.303", "H 1.514 0.671 1.879", "H 0.742 -1.903 -0.421", "H -2.176 0.085 -0.445", "H 1.968 -0.347 0.807", "H 0.026 1.598 0.426", "H -0.642 0.176 2.472", "H -0.055 2.282 2.563", "H -0.352 -1.321 2.892"], "saddle 3": ["N -1.731 0.144 0.273", "Si 0.046 0.770 -0.612", "N -0.893 1.100 -2.029", "O 0.666 -0.732 -0.350", "N 0.167 1.904 0.727", "F 1.474 1.390 -1.347", "O 0.754 0.236 2.990", "O 0.116 -2.022 1.641", "O 1.547 -2.181 -2.380", "H -2.127 -0.655 -0.230", "H -2.460 0.862 0.311", "H -1.811 0.701 -2.199", "H -0.419 1.325 -2.900", "H -1.572 -0.174 1.232", "H 0.543 -0.646 2.573", "H -0.693 2.301 1.102", "H 1.234 -1.618 -1.610", "H 0.621 0.870 2.240", "H 0.785 -2.715 1.731", "H 2.513 -2.161 -2.324", "H 0.402 -1.356 0.571", "H 0.838 2.659 0.592"], "intermediate 4": ["N -1.400 -1.085 -0.730", "Si 0.016 0.490 -0.889", "N -0.329 0.459 -2.597", "O 1.121 -0.481 -0.213", "N -1.069 1.373 0.199", "F 1.027 1.888 -1.069", "O -0.611 0.410 2.804", "O 0.697 -1.899 1.864", "O 3.247 0.650 0.741", "H -1.046 -1.923 -1.197", "H -2.327 -0.893 -1.121", "H -0.676 -0.377 -3.057", "H 0.297 0.970 -3.215", "H -1.534 -1.340 0.252", "H -0.763 0.798 1.897", "H -2.067 1.183 0.122", "H 3.204 1.574 0.455", "H -0.172 -0.447 2.604", "H 0.082 -2.607 1.626", "H 2.402 0.231 0.347", "H 0.843 -1.359 0.995", "H -0.941 2.384 0.182"], "intermediate 5": ["N -0.519 -0.695 -2.310", "Si -0.642 -0.688 -0.571", "N 0.094 -2.002 0.357", "O -1.136 0.628 0.231", "N 1.336 0.141 -0.599", "F -2.158 -1.524 -0.619", "O 0.344 -1.195 3.038", "O 0.003 1.504 2.347", "O -0.758 2.879 -1.025", "H -1.372 -0.849 -2.843", "H 0.096 -0.054 -2.803", "H 1.068 -2.228 0.159", "H -0.440 -2.870 0.338", "H -0.915 1.986 -0.562", "H -0.956 2.710 -1.957", "H 1.676 0.260 0.358", "H 0.272 -0.220 2.931", "H 0.233 -1.522 2.101", "H 0.842 1.902 2.073", "H -0.428 1.155 1.476", "H 1.312 1.077 -1.012", "H 2.046 -0.394 -1.107"], "saddle 4": ["N -0.559 -0.709 -2.281", "Si -0.759 -0.725 -0.556", "N 0.048 -1.994 0.356", "O -1.145 0.620 0.230", "N 1.471 0.182 -0.601", "F -2.251 -1.536 -0.596", "O 0.307 -1.219 3.047", "O 0.030 1.487 2.341", "O -0.811 2.856 -1.078", "H -1.402 -0.806 -2.843", "H 0.083 -0.055 -2.719", "H 1.029 -2.159 0.137", "H -0.437 -2.891 0.320", "H -0.946 1.971 -0.601", "H -0.997 2.664 -2.008", "H 1.788 0.299 0.363", "H 0.258 -0.243 2.945", "H 0.192 -1.538 2.109", "H 0.880 1.858 2.061", "H -0.409 1.142 1.479", "H 1.424 1.120 -1.005", "H 2.207 -0.324 -1.100"], "the products' complex": ["N 0.185 -1.301 2.401", "Si -0.722 -0.082 1.573", "N -1.603 -0.917 0.350", "O 0.205 1.146 1.187", "N 0.027 0.192 -2.842", "F -1.948 0.456 2.537", "O -0.801 2.930 -0.478", "O 1.906 0.411 -0.784", "O 2.032 -2.148 0.334", "H -0.325 -2.106 2.765", "H 0.856 -0.985 3.101", "H -1.064 -1.357 -0.394", "H -2.410 -0.445 -0.057", "H 1.404 -1.957 1.073", "H -0.775 0.763 -2.563", "H -0.318 -0.765 -2.945", "H -0.434 2.261 0.180", "H -1.187 3.629 0.069", "H 1.322 0.722 -0.037", "H 1.276 0.331 -1.554", "H 2.073 -1.284 -0.141", "H 0.301 0.508 -3.775"]}, "run_times": ["search by a learned potential (OrbMol-v2) plus a model of solvation, 4 runs (10 to 22 atoms): 97 to 1,505 s each on 16 vCPUs (AMD EPYC, Intel Xeon).", "convergence of saddles, with the descents to their ends, by B3LYP-D4 in C-PCM water, in PySCF, 8 runs (22 atoms): 235 to 575 s each on 8 vCPUs (AMD EPYC).", "relaxation of the lowest candidates by B3LYP-D4 in C-PCM water, in PySCF, 9 runs (22 atoms): 38 to 411 s each on 8 vCPUs (AMD EPYC, Intel Xeon).", "vibrations by B3LYP-D4 in C-PCM water, in PySCF, 11 runs (22 atoms): 320 to 424 s each on 16 vCPUs (AMD EPYC, Intel Xeon).", "def2-TZVPD single points in PySCF, in four functionals in SMD water, and in ωB97M-V also in C-PCM and a vacuum, 18 runs (2 to 22 atoms): 11 to 765 s each on 4 vCPUs (AMD EPYC, Intel Xeon).", "relaxation of the lowest candidates by B3LYP-D4 in C-PCM water, in PySCF, 5 runs (2 to 12 atoms): 12 to 149 s each on 4 vCPUs (AMD EPYC, Intel Xeon).", "vibrations by B3LYP-D4 in C-PCM water, in PySCF, 5 runs (2 to 12 atoms): 7 to 191 s each on 4 vCPUs (AMD EPYC, Intel Xeon).", "search by a learned potential (OrbMol-v2) plus a model of solvation, 3 runs (2 to 10 atoms): 11 to 41 s each on 4 vCPUs (AMD EPYC)."]}